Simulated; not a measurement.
{"formula": "B4C", "space_group": "Cm", "property": "a dopant's or impurity's charge states, levels and formation energy", "of": {"defect": "interstitial F"}, "series": ["Guests between the atoms in B4C (Cm)", "F between the atoms in different crystals"], "results": {"r²SCAN": {"method": {"name": "r²SCAN supercell at one k-point, searched from several starting structures in PBEsol, corrected for its size, and set against HSE06's band edges, with the energies of the states that are stable or nearly so from a larger supercell of 315 atoms", "program": "VASP 6.6.1 for the supercells and the alignment of the band edges, and our DFT code for the host's permittivities, gap in HSE06 and competing phases, with our own scripts for the search, the relaxations and the size correction", "known_error": "As it's run here, against 10 measured levels of interstitials (all in Si or Ge), this method was 0.08 eV off on average, or 7% of the gap (18% at worst), where guessing mid-gap is 27% off. Any that it didn't find in the gap (2) count as at its edge. That passed our mark. The tests of the method as it's run here weren't blind: the calculation, and our rules for which values count, were refined after results on those cases had been seen, though nothing was fitted to them. Formation energies were checked only for 8 interstitial 3d metals in Si, and were 0.43 eV (16%) from measured ones on average, and mostly too low.", "formation_energies": "They are VASP's, all lowered by 0.03 eV, which is our DFT code's difference from it on single points at a charge of +1, each with its own elements. That is because VASP's PAW files here are lighter."}, "values": {"host_band_gap_in_HSE06_eV": 3.8, "stable_charges": [1, -1], "transition_levels": [{"charges": "+1/-1", "above_valence_band_eV": 2.96, "below_conduction_band_eV": 0.83}], "formation_energy_with_fermi_level_at_valence_band_top_eV": {"+1": 2.31, "-1": 8.24}, "formation_energy_with_fermi_level_in_mid_gap_eV": 4.21, "growth_for_these_energies": {"favours_the_defect": "most", "chemical_potentials_from_elements_at_0_K_eV": {"F": -3.95}, "in_equilibrium_with": ["elemental C", "solid BF₃ from the Materials Project"]}}, "bader_charges": {"method": "Bader's partition of r²SCAN's density in our DFT code, on VASP's structures and spins, in units of e. They are usually much smaller than formal charges.", "by_the_cell's_charge": {"+1": {"guest": -0.92, "nearest_neighbours": [{"element": "B", "count": 2, "mean_charge": -0.18, "in_the_perfect_crystal": 0.2}]}, "−1": {"guest": -0.89, "nearest_neighbours": [{"element": "B", "count": 1, "mean_charge": 2.14, "in_the_perfect_crystal": 2.09}]}}}, "second_code": {"method": "Our DFT code repeated the stable states in r²SCAN as single points on VASP's structures and spins, with its own PAW files and its own energies of the elements. It then searched each for a lower electronic state, with the spin free and the atoms held. The structures, the band edges, any change in a larger supercell and any hydrogen-like estimate are taken from the first calculation, so those aren't checked.", "levels_above_valence_band": {"(+1/−1)": {"VASP_eV": 2.96, "dft_eV": 2.95, "difference_as_percent_of_the_gap": -0.3}}, "formation_energy_from_the_elements_in_mid_gap": {"VASP_eV": 0.3, "dft_eV": 0.27, "difference_as_percent": -10.8}, "search_by_charge": {"+1": "It found no state more than 0.05 eV lower.", "−1": "It found no state more than 0.05 eV lower."}}}, "HSE06": {"method": {"name": "HSE06 supercell at one k-point, with the atoms relaxed from where r²SCAN left them after a search in PBEsol, and corrected for its size, with r²SCAN's changes of energy in a larger supercell of 315 atoms", "program": "Our DFT code, after the semilocal runs in VASP 6.6.1, with our own scripts for the search, the relaxations and the size correction", "known_error": "As it's run here, against 9 measured levels of interstitials (all in Si or Ge), this method was 0.13 eV off on average, or 12% of the gap (28% at worst), where guessing mid-gap is 26% off. Any that it didn't find in the gap (2) count as at its edge. That missed our pass mark, since it lacked over a fifth of the levels. It gave no value for 1 more. The tests of the method as it's run here weren't blind: the calculation, and our rules for which values count, were refined after results on those cases had been seen, though nothing was fitted to them."}, "values": {"host_band_gap_eV": 3.81, "stable_charges": [1, -1], "transition_levels": [{"charges": "+1/-1", "above_valence_band_eV": 2.89, "below_conduction_band_eV": 0.92}]}}, "DD-RSH-CAM": {"method": {"name": "DD-RSH-CAM supercell at one k-point, with the atoms relaxed from where r²SCAN left them after a search in PBEsol, and corrected for its size, with r²SCAN's changes of energy in a larger supercell of 315 atoms", "program": "Our DFT code, after the semilocal runs in VASP 6.6.1, with our own scripts for the search, the relaxations and the size correction", "known_error": "As it's run here, against 9 measured levels of interstitials (all in Si or Ge), this method was 0.23 eV off on average, or 20% of the gap (54% at worst), and mostly too high, where guessing mid-gap is 26% off. Any that it didn't find in the gap (2) count as at its edge. That missed our pass mark, since it lacked over a fifth of the levels. It gave no value for 1 more. The tests of the method as it's run here weren't blind: the calculation, and our rules for which values count, were refined after results on those cases had been seen, though nothing was fitted to them."}, "values": {"host_band_gap_eV": 4.02, "stable_charges": [1, -1], "transition_levels": [{"charges": "+1/-1", "above_valence_band_eV": 2.98, "below_conduction_band_eV": 1.04}]}}}, "agreement": "The functionals r²SCAN, HSE06 and DD-RSH-CAM agree that this defect can turn positive (a donor level) or negative (an acceptor level), and that it is stable at a charge of +1 and −1. A level counts here however deep it is, and needn't dope the crystal. The one level that can be compared is (+1/−1): r²SCAN, HSE06 and DD-RSH-CAM put it 78%, 76% and 74% of the way up their gaps, and differ by 4% of the gap. These results aren't independent: the hybrids start from r²SCAN's structures and spins, or from each other's, and try no other charge, and r²SCAN takes HSE06's band edges.", "formation_energy_from_the_elements_in_mid_gap": {"about": "The guest comes from its element at 0 K, and any atom that it replaces returns to its own, so no compound limits their chemical potentials. The Fermi level is in the middle of HSE06's gap, and each method has its own lowest charge there. The elements have r²SCAN's structures and magnetic orders in each method, but for weak moments and moves worth under 0.05 eV, and any change that r²SCAN found in a larger supercell is added in each. Unless it's noted otherwise, the r²SCAN and rev-vdW-DF2 values are VASP's, shifted by our DFT code's difference from it on single points in r²SCAN. The HSE06 value comes from the same code and supercells as its levels, with no dispersion forces. The rev-vdW-DF2 value comes from single points in VASP on r²SCAN's structures and spins, at each charge within 0.5 eV of the lowest in r²SCAN. HSE06's and rev-vdW-DF2's formation energies haven't been checked against measurements.", "r²SCAN": {"program": "VASP, shifted towards our DFT code", "charge": 1, "energy_eV": 0.27}, "HSE06": {"program": "our DFT code", "charge": 1, "energy_eV": 0.38, "by_charge_with_fermi_level_at_valence_band_top_eV": {"+1": -1.53, "−1": 4.26}}, "rev-vdW-DF2": {"program": "VASP, shifted towards our DFT code", "charge": 1, "energy_eV": 0.47}, "agreement": {"on_the_sign": "they agree", "spread_eV": 0.2, "spread_as_percent_of_the_mean_size": 54}}, "explaining_quantities": {"about": "These are for the first supercell, and the charges that came out stable, except those whose energy is only an estimate. Each functional relaxes from the last one's structure, and stops once it's predicted to gain under 8 meV more (16 in r²SCAN, after its first step), so distances may be a few hundredths of an Å off its own minimum, or still the last one's. One k-point can split bonds that should be equal, by as much as 6% for a soft centre in a narrow gap, and so a splitting of that size doesn't show a real distortion. A guest's move off its site may be false too. Orbitals are Kohn–Sham ones at the supercell's one k-point, which misses the band edges, and count from that functional's own valence-band top with no correction for the cell's charge, so they aren't transition levels. The nearest atoms needn't all be bonded.", "host_band_edges_on_r²SCAN's_structure_with_the_mean_potentials_aligned": {"r²SCAN": {"valence_band_top_eV": 0.0, "conduction_band_bottom_eV": 3.24}, "HSE06": {"valence_band_top_eV": -0.43, "conduction_band_bottom_eV": 3.37}}, "host_static_permittivity_in_r²SCAN_principal_values": [7.3, 8.0, 8.2], "r²SCAN": {"moments_and_shares": "within VASP's atomic spheres", "by_charge": {"+1": {"no_atom_moved_in_this_functional": true, "nearest_atoms_Å": {"B": [1.37, 1.4, 2.29], "C": [2.33]}, "largest_move_of_a_host_atom_Å": 0.46, "the_cell's_moment_μB": 0, "highest_filled_orbital": {"eV": -0.42, "percent_on_the_guest": 0}, "lowest_empty_orbital": {"eV": 3.35, "percent_on_the_guest": 0}}, "-1": {"no_atom_moved_in_this_functional": true, "nearest_atoms_Å": {"B": [1.4, 1.96, 1.97, 2.07]}, "largest_move_of_a_host_atom_Å": 0.29, "the_cell's_moment_μB": 0, "highest_filled_orbital": {"eV": 0.37, "percent_on_the_guest": 14}, "lowest_empty_orbital": {"eV": 3.47, "percent_on_the_guest": 0}}}}, "HSE06": {"moments_and_shares": "Hirshfeld's and Voronoi's, in our DFT code", "by_charge": {"+1": {"nearest_atoms_Å": {"B": [1.37, 1.4, 2.29], "C": [2.33]}, "largest_move_of_a_host_atom_Å": 0.45, "the_cell's_moment_μB": 0, "highest_filled_orbital": {"eV": -0.49, "percent_on_the_guest": 0}, "lowest_empty_orbital": {"eV": 3.95, "percent_on_the_guest": 0}}, "-1": {"nearest_atoms_Å": {"B": [1.38, 1.96, 1.97, 2.07]}, "largest_move_of_a_host_atom_Å": 0.3, "the_cell's_moment_μB": 0, "highest_filled_orbital": {"eV": 0.25, "percent_on_the_guest": 9}, "lowest_empty_orbital": {"eV": 4.05, "percent_on_the_guest": 0}}}}, "DD-RSH-CAM": {"moments_and_shares": "Hirshfeld's and Voronoi's, in our DFT code", "by_charge": {"+1": {"nearest_atoms_Å": {"B": [1.36, 1.39, 2.29], "C": [2.33]}, "largest_move_of_a_host_atom_Å": 0.45, "the_cell's_moment_μB": 0, "highest_filled_orbital": {"eV": -0.5, "percent_on_the_guest": 0}, "lowest_empty_orbital": {"eV": 4.16, "percent_on_the_guest": 0}}, "-1": {"nearest_atoms_Å": {"B": [1.34, 1.97, 1.98, 2.08]}, "largest_move_of_a_host_atom_Å": 0.32, "the_cell's_moment_μB": 0, "highest_filled_orbital": {"eV": 0.17, "percent_on_the_guest": 7}, "lowest_empty_orbital": {"eV": 4.26, "percent_on_the_guest": 0}}}}}, "structure": {"host": {"relaxed_in": "r²SCAN", "relaxed_by": "our DFT code", "cell": {"a": 8.752, "b": 5.594, "c": 5.045, "beta": 118.81}, "sites": [["B", "2a", 0, 0, 0], ["B", "2a", 0.1853, 0, 0.6569], ["B", "2a", 0.3835, 0, 0.6313], ["B", "2a", 0.694, 0, 0.8085], ["B", "4b", 0.0249, 0.1624, 0.324], ["B", "4b", 0.1327, 0.2567, 0.1186], ["B", "4b", 0.251, 0.2543, 0.5142], ["B", "4b", 0.3567, 0.1609, 0.3041], ["C", "2a", 0.1965, 0, 0.9944], ["C", "2a", 0.5729, 0, 0.9234], ["C", "2a", 0.8176, 0, 0.701]], "starting_structure": "a calculated one from the Alexandria database"}, "defect_in_r²SCAN": {"supercell_vectors_Å": [[-4.862, 0.0, 8.841], [-8.752, -5.594, 0.0], [8.752, -5.594, 0.0]], "the_16_nearest_atoms_from_the_guest_by_charge_Å": {"+1": [["B", -1.2, 0.56, 0.37], ["B", 0.95, -0.91, 0.49], ["B", 2.24, -0.25, -0.45], ["C", -1.65, 1.31, -1.0], ["B", 1.32, -1.7, -0.99], ["B", -0.96, 2.25, 0.43], ["B", -2.51, -0.21, -0.44], ["B", -1.03, -1.6, -1.8], ["B", 2.25, -0.22, 1.34], ["C", 2.01, 1.15, -1.26], ["B", -1.48, 1.27, 1.88], ["B", 0.68, -2.59, 0.48], ["B", -2.37, -0.19, 1.34], ["C", 0.33, -1.62, -2.22], ["B", -0.8, 1.21, -2.44], ["B", 1.27, -1.65, 1.99]], "-1": [["B", 0.24, -0.01, 1.38], ["B", -1.58, 1.0, -0.59], ["B", -1.58, -1.02, -0.6], ["B", -0.09, 2.01, -0.5], ["B", -0.09, -2.02, -0.5], ["C", 1.72, -0.01, 1.25], ["B", 1.59, 1.39, 0.4], ["B", 1.58, -1.4, 0.4], ["B", -2.11, -0.01, 0.92], ["C", -1.06, -0.01, 2.14], ["B", 1.43, 1.39, -1.37], ["B", 1.42, -1.4, -1.37], ["C", 1.37, -0.01, -2.22], ["C", -2.13, -0.01, -1.9], ["B", 0.57, 2.78, 0.99], ["B", 0.57, -2.8, 0.99]]}}}, "notes": {"on all the methods": ["Charges from +1 to −1 were calculated, in a supercell of 120 atoms whose images lie 10.1 Å apart. There, at one mean-value k-point, away from Γ, VASP relaxed 55 defect structures with PBEsol, and then, with r²SCAN, the best at each charge that the defect held. A relaxation stops, often at its first step in the second functional, once it is predicted to gain under 4 meV more in the first or 8 meV in the second (16 after its first step), and that gain is counted. One that runs out of steps may have up to 50 meV left. The size correction (after Kumagai and Oba) uses a static permittivity of 7.3 to 8.2 by axis. Of the structures in PBEsol, 24 began from random places, at charges of +1 and −1. Where PBEsol left other forms near the best there, the lowest few were relaxed in r²SCAN too. Last, three in PBEsol began from the best structure of a nearby charge. That stage found no clearly lower state that is counted.", "Only its likeliest places and some random ones were calculated, so a lower one may have been missed.", "A guest that takes a host atom's site, and leaves that atom between the others, can count as this defect too, but the search often misses such forms. The values aren't compared with those of the two as separate defects, which may cost less.", "Only the nearest neighbours are listed, so longer bonds may be left out.", "Every value leaves out spin–orbit coupling, which in r²SCAN hardly changes the host's gap.", "The host was relaxed with its symmetry kept. On a coarser k-mesh that both codes took, VASP's gap with the supercell's PAW files differs from our DFT code's in HSE06 by −0.003 eV (−0.1%), and in DD-RSH-CAM by −0.001 eV (+0.0%).", "DD-RSH-CAM's share of exact exchange comes from the electronic permittivity in r²SCAN, and wasn't made self-consistent. Fitted to the screening in the random-phase approximation on r²SCAN's bands, its inverse range is 1.51 Å⁻¹.", "The search can still miss a lower structure. In 91 settled defects of a random sample, twelve further random starting structures at each charge that they held lowered the least energy at some Fermi level by over 0.1 eV in 11, in r²SCAN's first supercell. The median of those falls was 0.4 eV (17% of the gap), and the largest 1.9 eV. Counting unstable charges too, 27 of 424 states fell by over 0.1 eV. This record's values include no such further random structures.", "To scale any error here, 0.1 eV is 2.6% of this crystal's gap in HSE06. The tests and other runs of ours that the methods' notes cite mostly used earlier builds of the programs."], "on r²SCAN": ["Aligned by the mean electrostatic potential, HSE06's valence-band top lies 0.43 eV below r²SCAN's, and its conduction-band bottom 0.13 eV above r²SCAN's, whose gap is 3.24 eV with the supercell's settings. Unless it is said below, a deep level stays put while those edges move, so its depth changes by that edge's shift.", "With r²SCAN, VASP also relaxed the states that are stable or nearly so in a larger supercell, of 315 atoms whose images lie 13.3 Å apart, and corrected them likewise. That changed their energies by −0.08 eV at +1, +0.02 eV at 0 and −0.02 eV at −1. The results include those changes, while the structures are the first cell's. Any other charge takes the change of the nearest one that was repeated. Counting from the valence-band top, the first cell alone gave (+1/−1) at 2.94 eV.", "The level (+1/−1) takes more than one electron at once (negative U), and there the charge 0 lies 0.65 eV higher by a hydrogen-like estimate.", "At a charge of −1, it has 1 B at 1.40 Å. At a charge of +1, it has 2 B at 1.37 to 1.40 Å.", "From its element at 0 K, whatever else that would form, it costs 3.95 eV less.", "F₂ is taken as no richer than at 1000 K and 1 bar, and all else is at 0 K.", "HSE06 often makes so wide a gap too narrow, by a few tenths of an eV or, in the widest, by over 2 eV, so levels may lie further from one edge or both than is given, and one just inside the true gap may be missed. The edges' error also passes into the formation energies of charged states, and of those with a shallow or localised carrier.", "The chemical potentials rest on energies at 0 K in r²SCAN, by our DFT code, of the elements, the host and any competing phases, each relaxed within its symmetry and searched for lower magnetic states in small cells. Those phases were picked from lists of known and predicted crystals by earlier calculations and learned potentials' estimates, so one may have been missed. Unmeasured cells that seem to be only the host with a little of the guest weren't counted.", "The potentials depend on a compound that is made of molecules, and is counted as a solid at 0 K. If it's a gas in a real growth, the defect's cost could differ by an eV or more."], "on HSE06": ["Our DFT code then relaxed the perfect cell and three of the defect's structures in HSE06, on the same lattice. The perfect cell's atoms hardly moved. The valence-band top and the gap of 3.81 eV are HSE06's by our DFT code for the crystal's own cell, whose atoms were relaxed likewise, but on a k-mesh and with its symmetry kept. That widened the gap by 0.01 eV.", "At each structure's end our DFT code searched for a lower electronic state, with the net spin free. The atoms were held in that search, so it can miss a state that is lower only once they have moved. For the states that count it found none more than 0.03 eV lower.", "With r²SCAN, VASP also relaxed the states that are stable or nearly so in a larger supercell, of 315 atoms whose images lie 13.3 Å apart, and corrected them likewise. That changed their energies by −0.08 eV at +1, +0.02 eV at 0 and −0.02 eV at −1. HSE06 wasn't run in that cell, and its energies at those charges are given the same changes. Any other charge takes the change of the nearest one that was repeated.", "As the Fermi level rises through the gap, the defect's charge goes from +1 to −1. (+1/−1) lies 2.89 eV above the valence-band top and 0.92 eV below the conduction-band bottom. It takes more than one electron at once (negative U), and there the charge 0 lies 0.74 eV higher by a hydrogen-like estimate.", "Counting from the valence-band top, the study from r²SCAN's energies, in HSE06's gap of 3.80 eV on r²SCAN's structure, has (+1/−1) at 2.96 eV.", "At a charge of −1, it has 1 B at 1.38 Å. At a charge of +1, it has 2 B at 1.37 to 1.40 Å.", "The defect's own relaxation in HSE06 gained 0.01 eV at +1, 0.05 eV at 0 and 0.02 eV at −1.", "HSE06 often makes so wide a gap too narrow, by a few tenths of an eV or, in the widest, by over 2 eV, so levels may lie further from one edge or both than is given, and one just inside the true gap may be missed."], "on DD-RSH-CAM": ["Our DFT code then relaxed the perfect cell and three of the defect's structures in DD-RSH-CAM, on the same lattice. The perfect cell's atoms hardly moved. The valence-band top and the gap of 4.02 eV are DD-RSH-CAM's by our DFT code for the crystal's own cell, whose atoms were relaxed likewise, but on a k-mesh and with its symmetry kept. That narrowed the gap by 0.01 eV. DD-RSH-CAM's share of exact exchange falls from 100% at short range to 15% at long range, which is the inverse of the crystal's electronic permittivity, and is half way between at 0.3 Å.", "At each structure's end our DFT code searched for a lower electronic state, with the net spin free. The atoms were held in that search, so it can miss a state that is lower only once they have moved. For the states that count it found none more than 0.03 eV lower.", "With r²SCAN, VASP also relaxed the states that are stable or nearly so in a larger supercell, of 315 atoms whose images lie 13.3 Å apart, and corrected them likewise. That changed their energies by −0.08 eV at +1, +0.02 eV at 0 and −0.02 eV at −1. DD-RSH-CAM wasn't run in that cell, and its energies at those charges are given the same changes. Any other charge takes the change of the nearest one that was repeated.", "As the Fermi level rises through the gap, the defect's charge goes from +1 to −1. (+1/−1) lies 2.98 eV above the valence-band top and 1.04 eV below the conduction-band bottom. It takes more than one electron at once (negative U), and there the charge 0 lies 0.86 eV higher by a hydrogen-like estimate.", "Counting from the valence-band top, the study from r²SCAN's energies, in HSE06's gap of 3.8 eV, has (+1/−1) at 2.96 eV. That puts (+1/−1) 0.83 eV below HSE06's conduction-band bottom.", "At a charge of −1, it has 1 B at 1.34 Å. At a charge of +1, it has 2 B at 1.36 to 1.39 Å.", "The defect's own relaxation in DD-RSH-CAM gained 0.03 eV at +1, 0.06 eV at 0 and 0.04 eV at −1."]}, "run_times": ["HSE06 single point, with a search for lower states, in our DFT code (120 atoms): 14 s on one H200.", "HSE06 relaxation, with a search for lower states, in our DFT code, 4 runs (120 to 121 atoms): 9 to 24 s each on one H200.", "HSE06 band edges of the host in our DFT code, 2 runs (15 atoms): 30 to 89 s each on 16 vCPUs (AMD EPYC, Intel Xeon).", "HSE06 relaxation of the host's own cell in our DFT code (15 atoms): 28 s on 8 vCPUs (AMD EPYC).", "DD-RSH-CAM single point, with a search for lower states, in our DFT code (120 atoms): 19 s on one H200.", "DD-RSH-CAM relaxation, with a search for lower states, in our DFT code, 4 runs (120 to 121 atoms): 18 to 30 s each on one H200.", "DD-RSH-CAM band edges of the host in our DFT code, 2 runs (15 atoms): 32 to 36 s each on 16 vCPUs (AMD EPYC).", "DD-RSH-CAM relaxation of the host's own cell in our DFT code (15 atoms): 44 s on 8 vCPUs (AMD EPYC).", "HSE06 single point of a reference in our DFT code (2 atoms): 5 s on 8 vCPUs (AMD EPYC).", "r²SCAN single point, with a search for lower states, in our DFT code, 3 runs (120 to 121 atoms): 94 to 103 s each on 8 vCPUs (Intel Xeon).", "r²SCAN single point of a reference in our DFT code (2 atoms): 5 s on 8 vCPUs (AMD EPYC)."]}